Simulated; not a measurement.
{"material": "Pm-3m YAg(111) on Fm-3m Ag(111)", "family": "joints between two conductors", "design": {"substrate": "Ag", "film": "YAg", "fit": 1}, "method": "One abrupt interface between two stoichiometric slabs in vacuum, at 0 K, with the film strained to the substrate. Indices are on the axes of each space group's standard setting. Each crystal was relaxed beforehand in r²SCAN+rVV10 in VASP. The learned potential PET-MAD ranked its faces and endings, and with D3 chose the arrangement, and but for magnetic metals and some other magnets set the film's thinning and inner displacements and each slab's far face, which DFT holds as they are. r²SCAN+rVV10 in our DFT code (PAW, 480 eV, dipole correction) relaxed up to 6 Å on each side of the interface, and the same atoms of each slab alone, for up to three pairs of endings. The values are those of the pair with the highest work of separation less the cost of its two cuts, which is the potential's less what the bare slabs gain in DFT.", "check_against_measurements": {"summary": "The works were compared with published values for 30 pairs. The 6 pairs of solid elements, whose values rest on estimated surface energies, were 0.27 J/m² off (root mean square), but the 24 of a metal on a carbide, nitride or boride, mostly measured as liquid drops and then raised by 28% (the median by which the solid metals' calculated surface energies exceed their liquids' measured surface tensions), were 1.3 J/m² too high on average, and their differences hardly beat predicting none (1.15 against 1.26 J/m²). The work functions of 41 faces, nearly all of elements, were 0.31 eV off, and 0.11 eV too low on average. Works between other compounds, and the distance, are unchecked. About a fifth of the library was added after this comparison: most of its magnets, ordered alloys and semimetals, every crystal of over 24 atoms, and those with Pr, Nd or a noble gas.", "properties": {"work of separation": {"bar": "missed, with an error in a change of 1.18 J/m², against a bar of 0.45 and 1.44 for predicting no change", "least_change_taken_as_resolved": "1.45 J/m²"}, "contact potential": {"bar": "missed, with an error in a change of 0.41 eV, against a bar of 0.30 and 0.82 for predicting no change", "least_change_taken_as_resolved": "0.45 eV"}}}, "warnings": ["Nothing tests how far the two crystals would react in time, or whether this interface could be grown. Other faces, endings or oxygen contents can give very different values."], "substrate": {"formula": "Ag", "space_group": "Fm-3m", "lattice_lengths_A": [4.083, 4.083, 4.083], "face": "(111)", "cells_in_the_ending": 1, "outer_planes_before_relaxing": "Ag, Ag at 2.4 Å", "bare_work_function_eV": 4.51}, "film": {"formula": "YAg", "space_group": "Pm-3m", "lattice_lengths_A": [3.61, 3.61, 3.61], "face": "(111)", "cells_in_the_ending": 1, "outer_planes_before_relaxing": "Ag, Y at 1.0 Å, Ag at 2.1 Å", "on_the_relaxed_bare_face": "each element's outermost atom lies at a depth of 0.0 Å for Ag and 0.6 Å for Y", "note": "The lattice lengths are the unstrained crystal's, and the bare levels the strained film's.", "bare_work_function_eV": 3.48}, "fit": "1 cell of YAg(111) on 3 of Ag(111), with [1-10] along [1-21], in 21.7 Å² and 27 atoms; the film is strained by −2.1% and −2.1% in the plane and +1.9% along its normal", "values": {"work_of_separation_J_per_m2": 2.13, "shortest_distance_across_A": 2.77, "contact_potential_eV": -1.03}, "standard_errors": {}, "definitions": {"work_of_separation_J_per_m2": "The energy to part the interface into two relaxed slabs, with the film still strained.", "shortest_distance_across_A": "The shortest distance between an atom of the substrate and one of the film.", "contact_potential_eV": "The film's work function less the substrate's, on the bare faces that join."}, "search": ["the learned potential PET-MAD, with D3's dispersion, relaxed 32 placings of 2 pairs of endings, and has a work of separation of 2.26 J/m² for this one", "YAg ends, before relaxing and in one cell of its face, in Ag, Y at 1.0 Å, Ag at 2.1 Å"], "other_endings": ["in the same DFT with YAg ending in Y, Ag at 1.0 Å, Y at 2.1 Å, which ranks 0.26 J/m² behind: contact potential −1.92 eV and work of separation 1.87 J/m², with a bare work function of 2.59 eV for YAg and Y–Ag nearest across (its joined cell's furthest atom, of Ag, moved 0.87 Å)"], "bonding": "shortest distance across 2.77 Å (Ag–Ag, the film's atom first); contacts within 1.17 times their covalent radii and 0.7 Å of both atoms' shortest: Ag–Ag 13.9 per nm² at 2.77–2.78 Å, Y–Ag 13.9 per nm² at 3.22–3.23 Å", "structure": {"cell_A": [[0.0, 5.0, 0.0], [-4.33, -2.5, 0.0], [0.0, 0.0, 36.0]], "symbols": "Ag Ag Ag Ag Ag Ag Ag Ag Ag Ag Ag Ag Ag Ag Ag Y Ag Y Ag Y Ag Y Ag Y Ag Y Ag", "substrate_atoms": 15, "positions_from_the_learned_potential_A": [[-2.89, 1.67, 6.56], [-2.89, -0.0, 8.91], [-1.44, 0.83, 11.26], [-2.89, 1.67, 13.62], [-2.87, -0.02, 15.99], [-4.33, -0.83, 6.56], [-4.33, 2.5, 8.91], [-2.89, 3.33, 11.26], [-0.0, 1.67, 13.62], [-4.33, -2.46, 16.0], [-1.44, 4.17, 6.56], [-1.44, 2.5, 8.91], [0.0, 3.33, 11.26], [-1.45, -0.83, 13.62], [-1.48, 2.49, 15.99], [-2.92, -1.65, 29.44], [-1.48, 0.84, 28.34], [-0.03, 3.34, 27.4], [-2.91, -1.65, 26.42], [-1.47, 0.84, 25.26], [-0.03, 3.34, 24.19], [-2.91, -1.66, 23.13], [-1.47, 0.84, 22.11], [-0.02, 3.34, 21.08], [-2.9, -1.66, 19.83], [-1.46, 0.83, 18.73], [-0.01, 3.33, 18.19]], "relaxed_positions_A": [[-2.89, 1.67, 6.56], [-2.89, -0.0, 8.91], [-1.44, 0.83, 11.26], [-2.89, 1.67, 13.61], [-2.86, -0.03, 15.98], [-4.33, -0.83, 6.56], [-4.33, 2.5, 8.91], [-2.89, 3.33, 11.26], [-0.0, 1.67, 13.61], [-4.32, -2.46, 15.99], [-1.44, 4.17, 6.56], [-1.44, 2.5, 8.91], [0.0, 3.33, 11.26], [-1.45, -0.83, 13.61], [-1.48, 2.48, 15.97], [-2.9, -1.65, 29.45], [-1.46, 0.85, 28.34], [-0.01, 3.35, 27.4], [-2.89, -1.65, 26.43], [-1.45, 0.85, 25.26], [-0.01, 3.35, 24.2], [-2.89, -1.65, 23.13], [-1.45, 0.84, 22.09], [-0.01, 3.33, 21.08], [-2.9, -1.66, 19.93], [-1.45, 0.82, 18.74], [-0.0, 3.33, 18.17]], "largest_force_eV_per_A": 0.02}, "run_times": ["structure search with the learned potential PET-MAD and D3 (27 atoms): 82 s on 16 vCPUs (Intel Xeon).", "r²SCAN+rVV10 relaxation of a slab in our DFT code, 5 runs (12 to 27 atoms): 24 to 87 s each on 16 vCPUs (AMD EPYC, Intel Xeon).", "r²SCAN+rVV10 single point of a slab in our DFT code, 5 runs (12 to 27 atoms): 12 to 197 s each on 16 vCPUs (AMD EPYC, Intel Xeon)."]}